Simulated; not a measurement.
{"formula": "ScNiBC", "space_group": "P4/nmm", "property": "relaxed structure and formation energy", "method": {"name": "r²SCAN", "program": "dft", "known_error": "On alloys and other crystals with few anions or none in our tests, it missed measured formation enthalpies by 0.05 eV per atom and volumes by 1.5% on average. Its competing phases and elements may have used any of our builds. Put on one zero, their energies agreed within 0.13 meV per atom in nine of ten, but about one magnetic run in fifty ended in another state."}, "notes": ["A learned potential took the relaxation's first steps, and DFT finished it. No distortion of lower symmetry was looked for, except any that an order of spins or orbitals brings, so the crystal may be unstable against one.", "The hull is built from a list of measured and predicted phases of these elements, in the same method. Most of those were relaxed by a learned potential and then loosely by DFT, which in a few left the potential's cell as it was.", "In our tests the cohesive energies of 22 transition metals missed by 0.4 eV per atom on average, and a compound carries its elements' errors in proportion.", "The states at the Fermi level are averaged over about 0.1 eV.", "Our list of phases has no other structure of this formula, so none was compared."], "structure": {"origin_choice": 2, "cell": {"a": 3.372, "c": 7.474}, "sites": [["Sc", "2c", 0.25, 0.25, 0.3481], ["Ni", "2a", 0.75, 0.25, 0], ["B", "2c", 0.25, 0.25, 0.8441], ["C", "2c", 0.25, 0.25, 0.6455]], "relaxed_in": "r²SCAN", "before_relaxation": {"source": "a calculated one from the Alexandria database", "space_group": "P4/nmm", "origin_choice": 2, "cell": {"a": 3.392, "c": 7.485}, "sites": [["Sc", "2c", 0.25, 0.25, 0.3476], ["Ni", "2a", 0.75, 0.25, 0], ["B", "2c", 0.25, 0.25, 0.8432], ["C", "2c", 0.25, 0.25, 0.6444]]}}, "values": {"formation_energy_eV_per_atom": -0.635, "energy_above_hull_meV_per_atom": 0, "cohesive_energy_eV_per_atom": 6.26, "band_gap_eV": 0.0, "states_at_fermi_level_per_eV_per_atom": 0.17, "unenhanced_sommerfeld_coefficient_mJ_per_K2_per_mol_of_atoms": 0.41, "density_g_per_cm3": 4.94, "volume_Å3_per_atom": 10.62, "magnetic_order": "none", "dimensions_of_bonding": 3, "is_polar": false, "nearest_neighbours_Å": {"B–C": 1.48, "Ni–B": 2.05, "Sc–C": 2.22}, "neighbours": {"Sc": "5 C (1 at 2.22 and 4 at 2.38 Å), 4 B at 2.78 Å, 4 Ni at 3.10 Å and 8 Sc (4 at 3.29 and 4 at 3.37 Å)", "Ni": "4 B at 2.05 Å, 4 Ni at 2.38 Å and 4 Sc at 3.10 Å [NiB₄ tetrahedron]", "B": "1 C at 1.48 Å and 4 Ni at 2.05 Å", "C": "1 B at 1.48 Å and 5 Sc (1 at 2.22 and 4 at 2.38 Å)"}, "lowest_mixture_of_other_formulas": [{"formula": "Sc3Ni4B4C3", "space_group": "I4/mmm", "share_of_atoms": 0.771, "formation_energy_eV_per_atom": -0.595, "structure_is_from": "our own calculations"}, {"formula": "Sc2BC2", "space_group": "I4/mmm", "share_of_atoms": 0.126, "formation_energy_eV_per_atom": -0.705, "structure_is_from": "the Materials Project"}, {"formula": "Sc4Ni2C5", "space_group": "Pmm2", "share_of_atoms": 0.076, "formation_energy_eV_per_atom": -0.539, "structure_is_by_analogy": true}, {"formula": "Sc3Ni7B2", "space_group": "P6_3/mmc", "share_of_atoms": 0.028, "formation_energy_eV_per_atom": -0.551, "structure_is_by_analogy": true}], "energy_above_that_mixture_meV_per_atom": -31}, "notes_on_the_results": {"notes": ["Through its 5 C, Sc shares edges with 8 Sc, and corners with 4 Sc (Sc–C–Sc 178°). That count leaves out Ni and B.", "The formation energy is relative to hcp Sc (ferromagnetic in r²SCAN, unlike the real metal; the moments lower that metal by about 40 meV per Sc atom), ferromagnetic fcc Ni, α-rhombohedral B and graphite.", "The relaxed crystal is itself among the listed phases, one from Alexandria.", "No lower state came from starting with parallel spins.", "Its electrons could fill whole bands, but these overlap the next by at least 1.02 eV."]}, "run_times": {"relaxation_and_ground_state": ["The learned potential PET-OMat, first guess at the structure, which DFT may not use (8 atoms): 8 s on 4 vCPUs (AMD EPYC).", "r²SCAN single point, 5 runs (8 atoms): from 8 s (384 k-points, light settings) to 13 s (384 k-points, spin-polarised, light settings) on 4 vCPUs (AMD EPYC), summing to 53 s.", "r²SCAN relaxation (8 atoms, 432 k-points, 5 steps): 17 s on 4 vCPUs (AMD EPYC).", "r²SCAN single point with band energies (8 atoms, 512 k-points, bands at 228 k-points): 17 s on 4 vCPUs (AMD EPYC).", "Together these used 6.3 vCPU-minutes."]}}